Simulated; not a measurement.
{"formula": "KAcTeSe", "space_group": "R3m", "property": "Bader charges", "method": {"name": "r²SCAN+rVV10, with Bader's analysis of the density", "program": "our DFT code", "known_error": "In our tests on over 100 crystals, our DFT code's and VASP's mean charges of an element differed by 0.01 e in the median, and by about 0.3 e at most, in perchlorates, where our DFT code's match a calculation with all the electrons."}, "notes": ["A Bader charge is not an oxidation state: in a salt it's usually smaller, and in an alloy it also counts how the atoms share the space.", "Our own script averages the atoms' charges, and gives any maximum of the density on a bond between two like atoms of a non-metal or metalloid to those atoms.", "The values leave out spin–orbit coupling.", "The remaining notes are on the crystal's structure and ground state.", "The gap in r²SCAN+rVV10 is typically 20 to 30% too narrow, by our tests.", "With spin–orbit coupling a gap in r²SCAN+rVV10 is usually too narrow, so it needn't be nearer the real one than the gap without."], "structure": {"cell": {"a": 4.679, "c": 23.554}, "sites": [["K", "3a", 0, 0, 0], ["Ac", "3a", 0, 0, 0.4904], ["Te", "3a", 0, 0, 0.2393], ["Se", "3a", 0, 0, 0.7561]], "relaxed_in": "r²SCAN+rVV10", "starting_structure": "a calculated one from the Alexandria database"}, "values": {"mean_charges_e": {"K": 0.8, "Ac": 1.96, "Te": -1.35, "Se": -1.41}, "mean_basin_volumes_Å3": {"K": 22.6, "Ac": 27.0, "Te": 54.0, "Se": 45.3}}, "ground_state": {"method": "r²SCAN+rVV10", "program": "our DFT code", "energy_above_hull_meV_per_atom": 10, "magnetic_order": "none"}, "run_times": {"this_property": ["Our DFT code, r²SCAN+rVV10 single point with Bader charges (4 atoms, 256 k-points): 35 s on 4 vCPUs (Intel Xeon)."]}}